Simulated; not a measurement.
{"formula": "CdSnSbP", "space_group": "Cc", "property": "Mössbauer parameters", "of": {"nucleus": "119Sn"}, "method": {"name": "r²SCAN+rVV10", "program": "dft", "known_error": "In our tests its isomer shifts missed 27 measured ones by 0.12 mm/s on average, and its splittings were typically a quarter off, and too large for tin(II)."}, "notes": ["The parameters are for atoms at rest. Velocities are for the γ ray of 23.87 keV. The splitting has the sign of eQVzz, for the excited level's tabulated quadrupole moment Q of −132 mb (Stone, IAEA, INDC(NDS)-0833, 2021).", "The isomer shift is against CaSnO₃ or SnO₂, from the density at the nucleus by a straight line that is fitted to the measured shifts of 27 sites. How well it ranks similar crystals hasn't been tested.", "Spin–orbit coupling is left out, which can move the gradients at and beside Sn and Sb. In our tests it moved some heavy elements' by next to nothing, and Bi's in Bi₂Se₃ by over half.", "The remaining notes are on the crystal's structure and ground state.", "The ground state's two gaps alone don't show whether spin–orbit coupling has inverted the bands."], "caution": "The crystal's structure or ground state is in some doubt; see the notes after the results.", "values": {"sites": {"Sn": {"isomer_shift_mm_per_s": 1.82, "quadrupole_splitting_mm_per_s": 0.1, "Vzz_1e21_V_per_m2": -1.14, "asymmetry": 0.53, "Vzz_axis": "at 83° to its shortest bond (to P)"}}}, "structure": {"cell": {"a": 8.801, "b": 8.81, "c": 7.432, "beta": 125.24}, "sites": [["Cd", "4a", 0, 0.1485, 0], ["Sn", "4a", 0.0355, 0.3877, 0.5012], ["Sb", "4a", 0.1457, 0.121, 0.7504], ["P", "4a", 0.1446, 0.3806, 0.251]], "relaxed_in": "r²SCAN+rVV10", "starting_structure": "a calculated one from the Open Quantum Materials Database"}, "ground_state": {"method": "r²SCAN+rVV10", "program": "dft", "energy_above_hull_meV_per_atom": 20, "magnetic_order": "none"}, "notes_on_the_results": {"notes": ["By Löwdin's projections, Sn's valence shell holds 1.33 s and 2.31 p electrons, of which the p orbital along the axis of Vzz holds 0.81 electrons, and the two across it 0.75 each on average. These counts move charge from anions to cations, so they compare only between sites with like neighbours, and to about 0.03 electron. In our tests an imbalance of under 0.2 electron followed the gradient poorly. In a few test crystals an s electron was worth about +3.6 mm/s of shift, and a p electron −0.4.", "The remaining notes are on the crystal's structure and ground state.", "In r²SCAN+rVV10, a gap as narrow as this crystal's is often half the real one, or less."]}, "run_times": {"this_property": ["r²SCAN+rVV10 single point with electric field gradients (8 atoms, 180 k-points): 24 s on 4 vCPUs (AMD EPYC).", "r²SCAN+rVV10 single point (8 atoms, 180 k-points): 38 s on 4 vCPUs (AMD EPYC).", "Together these used 4.1 vCPU-minutes."]}}